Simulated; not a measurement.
{"formula": "SiS2", "space_group": "P2_1/c", "property": "point defect", "of": {"defect": "Al on Si's site", "site": ["Si", "4e", 0.3653, 0.1295, 0.0009]}, "method": {"name": "r²SCAN supercell at one k-point, searched from several starting structures in PBEsol, corrected for its size, and set against HSE06's band edges", "program": "VASP 6.6.1, with our DFT code for the band edges and the permittivity, and pydefect 0.10.1 for the correction", "known_error": "Twenty-four acceptors' levels were 0.26 eV from measured ones on average, and mostly too deep, and localised holes were up to 0.8 eV too deep; formation energies were 0.5 eV off for Schottky and Frenkel pairs, nearly all in halides, and a like calculation of neutral oxygen vacancies was 0.8 eV off."}, "notes": ["The remaining notes are on the crystal's structure and ground state.", "The gap in r²SCAN is typically 20 to 30% too narrow, by our tests."], "caution": "Some of these results are doubtful; see the notes after them.", "values": {"host_band_gap_eV": 3.86, "stable_charges": [0, -1], "further_charges_may_be_stable": true, "transition_levels": [{"charges": "0/-1", "above_valence_band_eV": 1.11, "below_conduction_band_eV": 2.75, "kind": "hole localised at the defect"}], "formation_energy_with_fermi_level_at_valence_band_top_eV": {"+3": 1.78, "+1": 1.63, "0": 1.04, "-1": 2.14}, "formation_energy_with_fermi_level_in_mid_gap_eV": 0.21, "growth_for_these_energies": {"favours_the_defect": "most", "chemical_potentials_from_elements_at_0_K_eV": {"Al": -3.11, "Si": -2.23}, "in_equilibrium_with": ["elemental S", "solid Al₂S₃ from the Materials Project"]}, "unpaired_electrons": {"0": 1, "-1": 0}, "capture_of_a_carrier": {"charge_before": 0, "captures": "electron", "zero_phonon_line_eV": 2.76, "relaxation_energy_eV": 0.41, "mean_phonon_energy_meV": 50, "huang_rhys_factor": 8.2, "classical_barrier_to_nonradiative_capture_eV": 3.31, "emission_peak_if_radiative_eV": 2.34, "emission_width_at_300_K_eV": 0.39}}, "structure": {"cell": {"a": 7.39, "b": 7.52, "c": 15.081, "beta": 101.89}, "sites": [["Si", "4e", 0.0591, 0.1406, 0.3365], ["Si", "4e", 0.1966, 0.1294, 0.6645], ["Si", "4e", 0.3653, 0.1295, 0.0009], ["S", "4e", 0.0863, 0.611, 0.9036], ["S", "4e", 0.0894, 0.1276, 0.921], ["S", "4e", 0.2242, 0.6228, 0.2308], ["S", "4e", 0.2554, 0.1409, 0.2495], ["S", "4e", 0.4054, 0.1372, 0.5843], ["S", "4e", 0.4143, 0.6184, 0.5713]], "relaxed_in": "r²SCAN", "starting_structure": "a calculated one from the Materials Project"}, "ground_state": {"method": "r²SCAN", "program": "our DFT code", "energy_above_hull_meV_per_atom": 18, "magnetic_order": "none"}, "notes_on_the_results": {"notes": ["Charges from +3 to −1 were calculated, in a supercell of 72 atoms whose images lie 10.5 Å apart. There, at one mean-value k-point, away from Γ, VASP relaxed 21 defect structures with PBEsol, and then, with r²SCAN, the best at each charge that the defect held. A relaxation stops, often at its first step in the second functional, once it is predicted to gain under 4 meV more in the first or 8 meV in the second, and that gain is counted. One that runs out of steps may have up to 50 meV left. The size correction (after Kumagai and Oba) uses a static permittivity of 5.5 to 6.4 by axis. Of three sites it is on the one that is lowest at a charge of −1, by 0.02 and 0.03 eV in PBEsol. Its other charges were started only there, and on another site its levels may differ.", "Aligned by the mean electrostatic potential, HSE06's valence-band top lies 0.46 eV below r²SCAN's, and its conduction-band bottom 0.20 eV above r²SCAN's, whose gap is 3.20 eV with the supercell's settings. Unless it is said below, a deep level stays put while those edges move, so its depth changes by that edge's shift.", "At the level (0/−1) the hole is localised on a single S (one with 1 Al and 1 Si neighbours). Its energy is taken from the orbital that it empties, in the distorted cell with that orbital filled, since r²SCAN would spread it out, and moves with the valence-band top from r²SCAN to HSE06. It isn't known whether the defect can turn positive, since no starting structure put a second hole into the first one's distortion.", "At a charge of −1, it has 4 S at 2.26 Å, where Si had 4 S at 2.14 Å. At a charge of 0 the defect has the localised hole. 70% of its orbital is on one S, with 14% on another S nearby. The first S's bond to Si, of 2.10 Å, lengthens by 0.06 Å, and its bond to Al, of 2.25 Å, lengthens by 0.10 Å.", "At a charge of +1 it or the atoms near it can rearrange, but the best such structure that was found misses being stable by 0.59 eV where it comes nearest: it has 4 S at 2.17 to 2.41 Å, where Si had 4 S at 2.14 Å, and lies 0.6 Å off the site, and one Si atom has moved 1.7 Å away from the defect's site, and two S have formed a bond of 2.12 Å.", "At a charge of 0 the defect can capture an electron from the conduction-band bottom, which frees 2.76 eV. The atoms then move, by 1.9 amu^½ Å in mass-weighted distance, and give 0.41 eV to phonons, so the emission peaks at 2.34 eV. Of that relaxation, 0.09 eV is the correction for the cell's size, mostly for the ions' polarisation beyond it. The motion and its forces are only those within the cell. By the forces that set off that motion, the phonons' mean energy is 50 meV, and so the Huang–Rhys factor is 8.2. That makes the band 0.34 eV wide at half its height in the cold, and 0.39 eV at 300 K. The two states' parabolas cross 3.3 eV up, which is the classical barrier to capture without light. Any error in HSE06's gap passes into these energies. Stiff modes rule the phonons' mean energy, so the Huang–Rhys factor is a lower bound. In our tests in GaN, this method's emission peaks were 0.15 to 0.9 eV too low.", "By this method a hole also traps itself in the perfect crystal, by 0.19 eV, so no more than the rest of its depth binds it to the defect.", "With the Fermi level less than 1.72 eV below the conduction-band bottom its energy is below zero, so it would form until it had pushed the Fermi level back.", "The size correction reaches 1.7 eV, so the energy at a charge of +3 is less sure. Only the nearest neighbours are listed, so longer bonds may be left out. HSE06 often makes so wide a gap too narrow, by a few tenths of an eV or, in the widest, by over 2 eV, so levels may lie further from one edge or both than is given, and one just inside the true gap may be missed. The edges' error also passes into the formation energies of charged states, and of those with a shallow or localised carrier.", "The remaining notes are on the crystal's structure and ground state.", "The crystal lies 18 meV per atom above another structure of this formula, one built by analogy with a form of GeS₂, in space group P2_1/c too, whose strongest bonds, judged by their lengths, form layers.", "Another structure of this formula, a measured one (COD 1010272) in space group Ibam, whose strongest bonds, judged by their lengths, form chains, lies 16 meV per atom below the crystal."]}, "run_times": {"this_property": ["Our DFT code, r²SCAN single point (36 atoms, 12 k-points): 10 s on 4 vCPUs (AMD EPYC).", "Our DFT code, HSE06 single point with band energies (36 atoms, 9 k-points, bands at 1 k-point): 1.7 min on 32 vCPUs (AMD EPYC).", "Our DFT code, r²SCAN single point with band energies (36 atoms, 24 k-points, bands at 4 k-points): 14 s on 16 vCPUs (AMD EPYC).", "Our DFT code, r²SCAN DFPT Γ-point phonons, permittivity and Born charges with their ground state (36 atoms, 12 k-points, further k-points of its own for the field's response): 2.0 min on 16 vCPUs (AMD EPYC).", "pydefect, finite-size charge corrections, 32 runs: 2 to 3 s each on 4 vCPUs (AMD EPYC), summing to 79 s.", "Its runs, timed or not, include those on the perfect crystal, and any on an element, but not those behind its hull of competing phases."]}}